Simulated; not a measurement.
{"formula": "KAgCrBr6", "space_group": "P312", "property": "orbital make-up of the electronic states", "method": {"name": "r²SCAN+U+rVV10 (U = 1 eV on Cr), with Löwdin's projections of the states", "program": "our DFT code", "known_error": "In our tests on eleven compounds of Cr to Ni, VASP's U, which acts on other orbitals than our DFT code's, gave the d states 1 to 9 points more of the valence edge, in one made the lowest empty state another band's, and moved the d states' centre up by up to 0.4 eV and the anion's p down by up to 0.6 in the five where those were compared, while another choice of orbitals often changes a share by 10 to 60% of itself."}, "notes": ["Our DFT code projects the states on free atoms' orbitals, made orthogonal by Löwdin's method, and our own script averages over energy, so counts and shares are approximate.", "A shell's centre is the mean energy of the middle 80% of its filled states, over all its element's atoms, and its marks are the means around their 10% and 90% points. Its count includes its share of the bonds, so a formally empty shell has one too.", "Energies are from the Fermi level, and states are counted down to −12 eV, or −17 for K 3p, Cr 3d and Br 4p. A shell may have gaps between its marks, so its centre is a mean and needn't be a level. Weight in a distant band can pull a mark far out, and the centre too.", "The U lowers the filled states of the shell that it acts on and raises the empty ones, so these figures depend on its size.", "Densities of states are of both spins, and are converged to about 5%, except beside narrow peaks and in dips. Those at the Fermi level are averaged over about 0.1 eV, so beside a steep edge they take in its tail.", "The empty d shell of K isn't projected on, though those of Ca, Sr and Ba are. So the other atoms' figures take in part of that weight, and can read up to about a fifth higher than they would beside one of those three.", "The rest of the states lies in shells that aren't named, such as most elements' outer s, or in no orbital, as between the atoms. Most metals' empty p shells aren't projected on, so their neighbours' counts and shares take in part of that weight.", "These states are calculated without spin–orbit coupling, which would split Br 4p.", "The remaining notes are on the crystal's structure and ground state.", "r²SCAN+U+rVV10 can choose the wrong magnetic order, or give one to a crystal that really has none."], "caution": "The crystal's structure or ground state is in some doubt; see the notes after the results.", "values": {"filled_shells": {"K 3p": {"electrons_per_atom": 6.0, "centre_eV": -12.64, "lower_mark_eV": -12.7, "upper_mark_eV": -12.6}, "Ag 4d": {"electrons_per_atom": 9.7, "centre_eV": -3.26, "lower_mark_eV": -4.3, "upper_mark_eV": -1.3}, "Cr 3d": {"electrons_per_atom": 4.5, "centre_eV": -2.75, "lower_mark_eV": -4.6, "upper_mark_eV": -1.2}, "Br 4p": {"electrons_per_atom": 5.4, "centre_eV": -2.25, "lower_mark_eV": -4.1, "upper_mark_eV": -0.8}}, "states_at_the_fermi_level_per_eV_per_atom": 0.81, "mean_states_per_eV_per_atom_in_ranges_from_the_fermi_level": {"−1.5 to 0 eV": 0.95, "−0.3 to 0 eV": 0.51, "0 to 0.3 eV": 0.35, "0 to 1.5 eV": 0.07}, "shares_at_the_fermi_level_percent": {"Br 4p": 71, "Ag 4d": 25, "Cr 3d": 2, "the rest": 2}, "states_at_the_fermi_level_per_eV_per_atom_of_its_element": {"Ag 4d": 1.86, "Cr 3d": 0.12, "Br 4p": 0.87}}, "structure": {"cell": {"a": 6.847, "c": 6.838}, "sites": [["K", "1a", 0, 0, 0], ["Ag", "1d", "1/3", "2/3", 0.5], ["Cr", "1f", "2/3", "1/3", 0.5], ["Br", "6l", 0.3843, 0.0244, 0.7171]], "relaxed_in": "r²SCAN+U+rVV10 (U = 1 eV on Cr)", "starting_structure": "a calculated one from the Alexandria database"}, "ground_state": {"method": "r²SCAN+U+rVV10", "program": "our DFT code", "energy_above_hull_meV_per_atom": 81, "magnetic_order": "ferrimagnetic"}, "notes_on_the_results": {"notes": ["Within 1.5 eV of the Fermi level the density of states, per eV and atom and averaged over about 0.1 eV, is highest (1.94) at −1.15 eV. It stays above half of that from −1.93 to −0.83 eV, which reaches beyond those 1.5 eV. Unaveraged, it is under 0.002, as in a gap or a very light band, from about +0.17 to +1.52 eV.", "The remaining notes are on the crystal's structure and ground state.", "The electrons with a U may settle in several states, and this is the lowest that a search found in this cell.", "The crystal comes out as a metal with its U, which suits insulators: a U favours moments, and an order of charges or orbitals that would open a gap can be missed."]}, "run_times": {"this_property": ["Our DFT code, r²SCAN+U+rVV10 single point with density of states (9 atoms, 180 k-points, 1,210-point k-mesh for the density of states, spin-polarised): 72 s on 16 vCPUs (Intel Xeon)."]}}